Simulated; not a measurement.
{"formula": "SrCa2Ga6", "space_group": "P6/mmm", "property": "Bader charges", "method": {"name": "r²SCAN, with Bader's analysis of the density", "program": "our DFT code", "known_error": "In our tests on over 100 crystals, our DFT code's and VASP's mean charges of an element differed by 0.01 e in the median, and by about 0.3 e at most, in perchlorates, where our DFT code's match a calculation with all the electrons."}, "notes": ["A Bader charge is not an oxidation state: in a salt it's usually smaller, and in an alloy it also counts how the atoms share the space.", "Our own script averages the atoms' charges, and gives any maximum of the density on a bond between two like atoms of a non-metal or metalloid to those atoms.", "Electrons between the atoms, as in an electride, count as an atom's unless the density has a maximum there."], "values": {"mean_charges_e": {"Sr": 1.37, "Ca": 1.42, "Ga": -0.7}, "mean_basin_volumes_Å3": {"Sr": 19.9, "Ca": 15.7, "Ga": 27.3}}, "structure": {"cell": {"a": 7.382, "c": 4.554}, "sites": [["Sr", "1a", 0, 0, 0], ["Ca", "2c", "1/3", "2/3", 0], ["Ga", "6k", 0.3355, 0, 0.5]], "relaxed_in": "r²SCAN", "starting_structure": "a calculated one from the Alexandria database"}, "ground_state": {"method": "r²SCAN", "program": "our DFT code", "energy_above_hull_meV_per_atom": 20, "magnetic_order": "none"}, "run_times": {"this_property": ["Our DFT code, r²SCAN single point with Bader charges (9 atoms, 539 k-points): 24 s on 4 vCPUs (AMD EPYC)."]}}